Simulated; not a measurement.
{"material": "amorphous SiO₂/largely crystalline HfO₂ with an oxide layer of 75% U and 25% Be", "family": "dipole layers between amorphous silica and largely crystalline hafnia", "design": {"dopant": "Be", "codopant": "U", "share": 75}, "added_cations_1e14_per_cm2": {"Be": 1.81, "U": 5.44}, "method": "Learned potentials made this structure. NEP89 quenched the two films, and PET-MAD relaxed them, and then, with every mass set to 25 u, melted the middle of the stack at 5000 K, held it at 3200 K for 4.5 ps, cooled it to 1400 K in 9 ps and then to 100 K, and relaxed it. r²SCAN at 500 eV (PAW, Γ point, dipole correction) then relaxed it for up to 12 steps, towards 0.12 eV/Å. Atoms tagged 0 stayed where the potentials put them, and those tagged 2 moved as one body. The undoped stacks' and crystalline oxides' values were calculated beforehand in the DFT code, with the same PAW files. A threshold shift is the vacuum step of a blank, which is the same stack with a layer of HfO₂, less this stack's.", "check_against_measurements": "This method missed its check: for six elements, differences between mean shifts were 0.32 V off, where 0.25 was allowed and predicting no change gives 0.44. That supports a large change's direction, and not its size. The other quantities are unchecked. No measured shift was compared for Be. No measured shift was compared for U.", "limits": "There is no silicon channel, gate metal or fixed charge, and the layer was put at the interface by hand. The potentials have no explicit long-range electrostatics. PET-MAD's energies favour large dipoles more than r²SCAN's do, so it probably exaggerates differences between layers. The slab's free faces can set its gap. The melt's height is fixed by an assumed volume for each oxide, which the added thickness mostly repeats.", "note": "This is one small glass. Its step scatters from glass to glass by 0.6 to 1.2 V, depending on the layer, so only the mean of many is a prediction. A state's shares are as the DFT code divides it among the atoms, and another division would give other shares.", "zero_of_the_shifts": "The blank only adds HfO₂ to HfO₂, which should shift nothing, yet its vacuum step lies 0.26 ± 0.05 V from that of the stack with no layer, for an unknown cause. So the zero of these shifts is unsure by about that much, and those from the blank were mostly more negative than the measured ones. This layer's mean shift is negative from the blank and positive from the stack with no layer, so the calculation doesn't show which way it moves a threshold.", "threshold_shift_of_all_cells_V": {"mean": -0.044, "standard_error": 0.062, "cells": 123, "mean_from_the_stack_with_no_layer": 0.228}, "r2SCAN": {"vacuum_step_hafnia_less_silica_eV": -1.129, "slab_gap_eV": 1.361, "highest_filled_state_shares": {"Si": 0.0, "O": 0.73, "Hf": 0.01, "Be": 0.0, "U": 0.25}, "lowest_empty_state_shares": {"Si": 0.0, "O": 0.11, "Hf": 0.01, "Be": 0.0, "U": 0.88}, "threshold_shift_V": -1.012, "largest_force_left_eV_per_angstrom": 0.122, "dopants": {"Be": {"effective_coordination_number": 3.42, "oxygen_bond_angstrom": 1.597, "share_of_its_oxygens_on_Si": 0.43, "share_of_its_oxygens_on_Hf": 0.43}, "U": {"effective_coordination_number": 3.82, "oxygen_bond_angstrom": 1.959, "share_of_its_oxygens_on_Si": 0.24, "share_of_its_oxygens_on_Hf": 0.52}}, "Si_O_Si_bridges": 41, "oxygens_on_one_Si": 14, "O_O_bonds": 0}, "structure_from_the_learned_potentials": {"cell_angstrom": [10.5, 10.5, 30.0], "elements": "Si Si O O O Si O Si Si O O Si O O Si O O O O O O Si O O Si Si Si Si O O O Si O O O O Si O Si O O O O O Si O O O Si O O Si O Si O O Si O O O Si O Si O O O O O Si O Si O Hf O Hf O O O O O O O O O Hf Hf Hf Hf O O O O O O O Hf Hf Hf O O O O O Hf Hf O O O O Hf O Hf O O O Hf O Hf Hf O Hf O O Hf O O O O Hf Hf Hf O Hf O O O O O Hf O Hf O O O Be O O O O O O O U O O O O U O O U U O O O U Be O O O U O", "tags": "1101001110111000010010110100001001100010000000110111110001011111001110111111111111212121212221121122212222212222121221221212122121211121211112221111111111111111111111111111", "positions_angstrom": [[10.256, 3.337, 12.508], [5.73, 7.544, 9.758], [6.332, 1.3, 5.39], [6.89, 5.064, 13.837], [5.314, 8.679, 8.597], [4.929, 1.329, 6.244], [4.726, 1.81, 11.17], [8.479, 4.845, 10.471], [9.55, 9.49, 13.278], [9.841, 3.925, 7.117], [2.19, 1.466, 14.332], [5.075, 0.008, 16.481], [2.152, 1.208, 10.435], [1.359, 10.039, 5.636], [8.41, 9.022, 7.584], [3.289, 8.158, 5.817], [5.456, 6.79, 6.613], [9.874, 5.672, 10.262], [3.045, 9.826, 7.829], [9.927, 9.384, 7.155], [4.487, 6.55, 10.203], [8.284, 3.799, 7.578], [9.97, 0.604, 9.757], [3.562, 3.905, 13.149], [10.483, 0.13, 6.282], [0.465, 7.533, 13.369], [7.74, 1.018, 6.164], [6.879, 6.454, 7.308], [4.402, 2.863, 6.324], [0.426, 1.409, 7.152], [0.192, 1.986, 11.771], [3.821, 6.833, 6.596], [3.861, 0.31, 5.553], [0.443, 2.08, 16.214], [8.471, 2.284, 16.135], [8.003, 7.577, 6.979], [0.567, 2.962, 7.543], [3.082, 6.84, 8.074], [0.606, 1.68, 10.232], [7.867, 2.301, 7.151], [8.279, 9.181, 9.176], [9.19, 0.723, 5.41], [6.716, 6.516, 8.927], [3.444, 5.372, 5.969], [4.472, 10.071, 8.603], [1.948, 3.514, 6.969], [3.014, 8.544, 14.619], [4.153, 10.132, 10.148], [2.856, 9.693, 6.199], [0.969, 7.026, 11.916], [7.216, 5.374, 11.272], [3.41, 5.802, 9.257], [6.239, 8.334, 11.068], [9.825, 3.09, 15.654], [8.104, 3.951, 9.17], [0.556, 2.949, 9.161], [3.469, 4.04, 6.919], [0.931, 6.691, 14.618], [7.447, 10.14, 6.946], [7.328, 4.874, 17.872], [6.284, 1.586, 11.64], [6.932, 8.519, 14.576], [0.812, 5.67, 11.06], [0.83, 4.476, 12.154], [3.98, 4.497, 8.424], [5.157, 0.792, 7.777], [2.059, 5.478, 10.066], [7.368, 1.012, 10.507], [3.521, 0.708, 11.153], [7.414, 4.981, 6.883], [8.592, 10.395, 10.309], [9.341, 7.855, 13.411], [0.604, 6.069, 16.533], [2.311, 7.778, 20.896], [7.61, 1.445, 20.535], [2.211, 7.607, 17.048], [9.36, 0.17, 20.858], [7.505, 7.68, 18.889], [4.934, 7.254, 13.129], [8.555, 9.483, 17.27], [5.8, 1.335, 17.026], [5.77, 2.286, 20.908], [2.274, 9.489, 24.602], [5.748, 7.878, 20.958], [2.272, 2.804, 23.076], [7.544, 6.321, 20.487], [5.772, 8.053, 23.082], [5.696, 8.942, 19.27], [4.022, 6.65, 22.596], [0.451, 8.383, 19.041], [9.274, 9.485, 24.606], [7.522, 9.172, 22.789], [2.272, 1.428, 24.548], [4.477, 10.357, 19.673], [2.001, 0.214, 19.67], [4.024, 0.139, 24.173], [0.62, 6.691, 20.393], [9.785, 0.472, 16.49], [2.273, 6.679, 24.551], [0.522, 9.172, 22.786], [0.525, 6.651, 22.595], [2.285, 4.898, 16.835], [0.522, 3.922, 22.783], [5.772, 2.805, 23.076], [7.524, 0.138, 24.174], [2.27, 4.237, 24.603], [7.521, 6.652, 22.595], [9.281, 5.287, 20.369], [4.021, 1.401, 22.592], [7.523, 5.388, 24.175], [0.525, 1.4, 22.59], [9.273, 2.804, 23.076], [4.056, 5.251, 18.629], [5.774, 4.233, 24.605], [4.077, 7.753, 18.757], [4.022, 5.388, 24.177], [7.524, 1.4, 22.592], [3.837, 6.318, 16.972], [0.523, 5.388, 24.174], [9.273, 6.675, 24.549], [0.434, 1.443, 20.331], [4.023, 3.923, 22.788], [9.26, 7.837, 20.905], [9.273, 8.054, 23.08], [2.289, 5.253, 20.509], [4.026, 9.175, 22.785], [9.273, 1.424, 24.545], [5.555, 3.742, 15.835], [2.274, 8.055, 23.079], [3.916, 1.61, 20.342], [0.524, 0.139, 24.172], [1.031, 9.887, 16.421], [2.205, 4.153, 18.766], [9.242, 2.708, 20.961], [5.772, 9.482, 24.61], [3.553, 2.661, 18.746], [9.273, 4.235, 24.603], [3.51, 10.352, 16.983], [9.076, 9.322, 19.373], [7.701, 2.447, 18.82], [4.052, 6.361, 20.418], [5.774, 1.423, 24.543], [7.523, 3.923, 22.786], [5.77, 6.674, 24.551], [7.411, 4.283, 12.415], [6.55, 2.952, 12.45], [0.703, 5.852, 18.581], [5.85, 5.377, 20.58], [10.171, 0.464, 18.548], [6.287, 0.264, 12.664], [3.469, 10.339, 12.518], [8.874, 3.798, 11.759], [6.628, 3.223, 17.339], [2.181, 2.434, 21.02], [9.266, 7.106, 16.474], [9.889, 3.161, 14.026], [4.884, 10.367, 14.893], [5.57, 8.957, 13.041], [8.937, 9.887, 11.824], [9.287, 10.417, 14.542], [2.504, 10.25, 14.591], [5.054, 4.672, 13.75], [5.876, 6.725, 16.575], [0.747, 9.226, 13.29], [7.219, 10.225, 19.636], [2.134, 9.293, 18.252], [9.718, 3.874, 19.997], [9.919, 4.562, 16.216], [4.027, 5.794, 15.036], [0.397, 3.197, 19.227], [7.478, 7.806, 16.51], [5.868, 9.263, 17.175]]}, "structure_after_r2SCAN": {"cell_angstrom": [10.5, 10.5, 30.0], "elements": "Si Si O O O Si O Si Si O O Si O O Si O O O O O O Si O O Si Si Si Si O O O Si O O O O Si O Si O O O O O Si O O O Si O O Si O Si O O Si O O O Si O Si O O O O O Si O Si O Hf O Hf O O O O O O O O O Hf Hf Hf Hf O O O O O O O Hf Hf Hf O O O O O Hf Hf O O O O Hf O Hf O O O Hf O Hf Hf O Hf O O Hf O O O O Hf Hf Hf O Hf O O O O O Hf O Hf O O O Be O O O O O O O U O O O O U O O U U O O O U Be O O O U O", "tags": "1101001110111000010010110100001001100010000000110111110001011111001110111111111111212121212221121122212222212222121221221212122121211121211112221111111111111111111111111111", "positions_angstrom": [[10.184, 3.347, 12.463], [5.705, 7.528, 9.748], [6.332, 1.3, 5.39], [6.74, 5.084, 13.736], [5.314, 8.679, 8.597], [4.929, 1.329, 6.244], [4.57, 1.8, 11.187], [8.434, 4.879, 10.446], [9.343, 9.433, 13.176], [9.841, 3.925, 7.117], [1.912, 1.437, 14.252], [4.727, 0.079, 16.432], [2.04, 1.096, 10.364], [1.359, 10.039, 5.636], [8.41, 9.022, 7.584], [3.289, 8.158, 5.817], [5.456, 6.79, 6.613], [9.828, 5.703, 10.228], [3.045, 9.826, 7.829], [9.927, 9.384, 7.155], [4.467, 6.528, 10.194], [8.284, 3.799, 7.578], [9.833, 0.686, 9.704], [3.435, 4.112, 12.695], [10.483, 0.13, 6.282], [0.299, 7.519, 13.237], [7.74, 1.018, 6.164], [6.879, 6.454, 7.308], [4.402, 2.863, 6.324], [0.426, 1.409, 7.152], [0.162, 2.013, 11.73], [3.821, 6.833, 6.596], [3.861, 0.31, 5.553], [0.096, 1.986, 16.179], [8.131, 2.188, 15.945], [8.003, 7.577, 6.979], [0.567, 2.962, 7.543], [3.082, 6.84, 8.074], [0.53, 1.672, 10.194], [7.867, 2.301, 7.151], [8.279, 9.181, 9.176], [9.19, 0.723, 5.41], [6.716, 6.516, 8.927], [3.444, 5.372, 5.969], [4.472, 10.071, 8.603], [1.948, 3.514, 6.969], [2.827, 8.53, 14.644], [4.14, 10.123, 10.151], [2.856, 9.693, 6.199], [0.95, 7.066, 11.829], [7.153, 5.388, 11.233], [3.384, 5.79, 9.249], [6.153, 8.312, 11.091], [9.532, 2.999, 15.554], [8.104, 3.951, 9.17], [0.556, 2.949, 9.161], [3.469, 4.04, 6.919], [0.695, 6.655, 14.496], [7.447, 10.14, 6.946], [6.814, 5.129, 16.96], [6.148, 1.562, 11.592], [6.644, 8.465, 14.436], [0.768, 5.682, 11.016], [0.728, 4.524, 12.15], [3.98, 4.497, 8.424], [5.157, 0.792, 7.777], [2.022, 5.458, 10.037], [7.204, 0.993, 10.432], [3.4, 0.666, 11.119], [7.414, 4.981, 6.883], [8.482, 10.44, 10.25], [9.173, 7.792, 13.162], [0.093, 6.04, 16.345], [1.771, 7.83, 20.563], [7.047, 1.556, 20.275], [1.67, 7.564, 16.959], [8.774, 0.205, 20.715], [6.952, 7.651, 18.7], [4.674, 7.237, 13.053], [8.16, 9.327, 17.111], [5.364, 1.413, 17.105], [5.196, 2.284, 20.652], [1.703, 9.51, 24.369], [5.203, 7.87, 20.739], [1.701, 2.825, 22.843], [6.975, 6.34, 20.322], [5.2, 8.074, 22.849], [5.171, 8.983, 19.08], [3.451, 6.671, 22.363], [-0.113, 8.428, 18.864], [8.702, 9.506, 24.374], [6.95, 9.193, 22.556], [1.7, 1.449, 24.316], [3.805, 10.276, 19.518], [1.375, 0.236, 19.412], [3.453, 0.16, 23.941], [0.035, 6.704, 20.156], [9.362, 0.381, 16.381], [1.701, 6.7, 24.318], [-0.049, 9.193, 22.553], [-0.046, 6.672, 22.362], [1.739, 4.875, 16.622], [-0.049, 3.943, 22.55], [5.201, 2.826, 22.843], [6.952, 0.159, 23.942], [1.699, 4.258, 24.37], [6.949, 6.673, 22.363], [8.67, 5.294, 20.062], [3.45, 1.422, 22.359], [6.952, 5.409, 23.942], [-0.046, 1.421, 22.358], [8.701, 2.825, 22.843], [3.5, 5.25, 18.397], [5.202, 4.254, 24.372], [3.604, 7.746, 18.519], [3.451, 5.409, 23.944], [6.952, 1.421, 22.359], [3.282, 6.29, 16.757], [-0.048, 5.409, 23.941], [8.702, 6.696, 24.316], [-0.166, 1.492, 20.134], [3.452, 3.944, 22.555], [8.692, 7.839, 20.699], [8.701, 8.075, 22.847], [1.734, 5.282, 20.288], [3.454, 9.196, 22.552], [8.701, 1.445, 24.312], [5.44, 3.316, 15.238], [1.702, 8.076, 22.846], [3.339, 1.604, 20.112], [-0.048, 0.16, 23.939], [0.664, 9.879, 16.47], [1.63, 4.126, 18.576], [8.683, 2.75, 20.743], [5.201, 9.503, 24.377], [2.96, 2.637, 18.52], [8.702, 4.256, 24.37], [3.15, 10.33, 16.865], [8.512, 9.365, 19.22], [7.223, 2.924, 18.674], [3.513, 6.355, 20.19], [5.202, 1.444, 24.31], [6.952, 3.944, 22.553], [5.198, 6.695, 24.318], [7.348, 4.272, 12.35], [6.458, 2.96, 12.324], [0.126, 5.863, 18.364], [5.302, 5.365, 20.304], [9.422, 0.596, 18.42], [6.144, 0.249, 12.619], [3.289, 10.279, 12.476], [8.808, 3.814, 11.72], [6.323, 3.264, 16.914], [1.617, 2.463, 20.772], [8.826, 7.135, 16.055], [9.747, 3.098, 13.952], [4.618, 10.509, 14.829], [5.332, 8.957, 12.978], [8.826, 9.948, 11.749], [8.98, 10.304, 14.444], [2.277, 10.242, 14.563], [4.913, 4.725, 13.456], [5.206, 7.069, 16.358], [0.547, 9.208, 13.271], [6.647, 10.311, 19.437], [1.712, 9.211, 18.196], [9.019, 3.857, 19.638], [9.456, 4.482, 16.106], [3.87, 5.448, 15.028], [-0.196, 3.224, 18.988], [7.021, 7.588, 16.405], [5.564, 9.364, 17.08]]}, "run_times": ["melt and quench of 2 cells with the learned potential PET-MAD, 64 runs (172 atoms): 2,895 to 4,950 s each on 4 vCPUs (AMD EPYC, Intel Xeon).", "r²SCAN relaxation, 128 runs (172 atoms): 465 to 4,455 s each on 16 vCPUs (AMD EPYC, Intel Xeon).", "HSE06 single point, 4 runs (172 atoms): 569 to 924 s each on 16 vCPUs (AMD EPYC)."]}